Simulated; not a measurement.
{"formula": "Tl5AuBr8", "space_group": "I-4", "property": "Mössbauer parameters", "of": {"nucleus": "197Au"}, "method": {"name": "r²SCAN+rVV10", "program": "dft", "known_error": "Those of linear gold(I) were 11 to 38% too small, and those of square-planar gold(III) up to 1.9 mm/s off, most of all where the measured one is near zero."}, "notes": ["Spin–orbit coupling is left out, which can move the gradients at and beside Tl and Au. In our tests it moved some heavy elements' by next to nothing, and Bi's in Bi₂Se₃ by over half."], "caution": "The crystal's structure or ground state is in some doubt; see the notes after the results.", "values": {"sites": {"Au": {"isomer_shift_mm_per_s": null, "quadrupole_splitting_mm_per_s": 0.18, "Vzz_1e21_V_per_m2": 1.7, "asymmetry": 0, "Vzz_axis": "along c"}}}, "structure": {"cell": {"a": 9.35, "c": 10.455}, "sites": [["Tl", "2a", 0, 0, 0], ["Tl", "8g", 0.1089, 0.2574, 0.6002], ["Au", "2c", 0, 0.5, 0.25], ["Br", "8g", 0.0579, 0.2435, 0.2579], ["Br", "8g", 0.0743, 0.3101, 0.8989]], "relaxed_in": "r²SCAN+rVV10", "starting_structure": "a calculated one from the Alexandria database"}, "ground_state": {"method": "r²SCAN+rVV10", "program": "dft", "energy_above_hull_meV_per_atom": 42, "magnetic_order": "none"}, "notes_on_the_results": {"notes": ["The parameters are for atoms at rest. Velocities are for the γ ray of 77.3 keV. The splitting has the sign of eQVzz, for the ground level's tabulated quadrupole moment Q of +547 mb (Stone, IAEA, INDC(NDS)-0833, 2021).", "At Au the isomer shift comes out as +0.26 mm/s.", "By Löwdin's projections in the DFT code, Au's d orbitals hold 9.37 electrons, and dxy + dx²−y² − (dxz + dyz)/2 − dz² is −0.50, with z along the axis of Vzz. These counts move charge from anions to cations, so they compare only between sites with like neighbours, and to about 0.03 electron. A positive imbalance makes Vzz more positive, but uneven p orbitals, which aren't counted, often outweigh it.", "The isomer shift is against a source in Pt, from the density at the nucleus by a straight line that is fitted to the measured shifts of 12 sites. It misses those by nearly a fifth of their range, so the shift isn't given as a value.", "The remaining notes are on the crystal's structure and ground state.", "In r²SCAN+rVV10, a gap as narrow as this crystal's is often half the real one, or less."]}, "run_times": {"this_property": ["r²SCAN+rVV10 single point with electric field gradients (14 atoms, 96 k-points): 55 s on 4 vCPUs (Intel Xeon).", "r²SCAN+rVV10 single point (14 atoms, 96 k-points): 55 s on 4 vCPUs (Intel Xeon).", "Together these used 7.3 vCPU-minutes."]}}